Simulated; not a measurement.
{"step": "MoO2Cl2* → MoOCl2* + O*", "face": "tetragonal MoSi₂(112)", "about": "Part of a network of reactions for the thermal atomic layer deposition of MoSi2 on itself. The slab was cut from the crystal at rev-vdW-DF2's lattice (a = 3.215, c = 7.867 Å), and is 8.3 Å thick, with its lowest 57% of atoms held and Si outermost. In rev-vdW-DF2 it had the lowest surface energy of 19 endings of 9 low-index faces that aren't polar, each in its smallest cell, at chemical potentials midway between those of the film's equilibria with its two neighbouring solids. In rev-vdW-DF2's tests of this slab with Cl, CO and an adatom, a finer k-mesh than the energies' moved an energy of adsorption by up to 0.02 eV (1.8%), a wider cell (where the site was the same) by 0.03 eV (2.3%), and more held layers by 0.09 eV (7.4%), where the percentages are of those energies' mean size. Its outer atoms shift off their symmetric places, in patterns that lie within 0.02 eV a cell of one another. The film is taken to be this form of the crystal, though it may grow in another, or be amorphous.", "method": "Plane-wave PAW DFT in our DFT code. rev-vdW-DF2 made the structures and vibrations, from starts that learned potentials proposed, and r²SCAN+rVV10, optB88-vdW and RPBE are single points on those structures. optB88-vdW is close kin to rev-vdW-DF2, so their agreement shows little, and RPBE has no dispersion, so it binds large fragments too weakly. A star marks what is adsorbed. Each fragment is alone in its cell on a clean face, where a film that grows is crowded and rough. Energies are electronic, with no zero-point energy unless they say so. The slab is Mo24Si60, with its lowest 48 atoms held, in a cell of 1.24 nm² by 25 Å, with a dipole correction. Its k-mesh is 2×2 shifted for structures and 3×3 for energies, which are extrapolated from a Gaussian smearing of 0.2 eV. Each energy had a search for lower electronic states. rev-vdW-DF2's also tested for a magnet, and the other methods have spin only where it found one. Wavenumbers are with the slab held still, so by the reduced mass the stretch of a bond to one of its atoms is too low, by up to about half where that atom is much the lighter. Reactants and products are each at their lowest found, and apart, from runs that aren't among those timed here. For a metal complex that any cycle doses, a whole silane, H2, O2, O3 and N2O, that is only among the forms in which it lands from the gas. Free molecules and solids were relaxed in rev-vdW-DF2 too, in cells and meshes of their own, and each method has one cutoff for them and the slab. Atoms count as bonded within 1.22 times the sum of their covalent radii plus 0.1 Å, and hollows of different stacking aren't told apart.", "search": "The learned potential PET-MAD began 18 scans and 40 guesses with the bonds half made, and refined the lowest, which it also tried at 24 other places. Another learned potential climbed from 32 copies of the lowest tops. DFT tried 5 of the lowest paths, and a lower one may exist. Moves between sites and conformers are taken to be faster than the step. One calculator jumped between all these structures, which is the likely cause of any warning on its trajectory's energy.", "known_errors": ["Against 15 barriers of small molecules on Ru, Rh, Ir and NiAl, derived from measurements (three are those of functionals that match molecular beams, one of them RPBE), the mean absolute error was 0.41 eV (46% of the mean size) in rev-vdW-DF2, 0.50 (55%) in r²SCAN+rVV10, 0.35 (39%) in optB88-vdW and 0.16 (18%) in RPBE. On average rev-vdW-DF2 put the 7 from the gas 0.56 eV (77%) too low, the 5 splittings on the surface 0.29 eV (31%) too low and the 3 recombinations 0.28 eV (22%) too high. In rev-vdW-DF2, 29 differences between them of over 0.2 eV (0.87 on average) were 58% off, and 86% had the right sign. So rev-vdW-DF2 missed our pass mark (0.2 eV and 25%, with differences under 50% off and 85% right in sign). RPBE met it. Trends between faces are barely tested. No measured case had a halogen, a precursor or a large ligand, or was on Mo or a silicide.", "In all 26 whole reactions that were checked against tabulated enthalpies (of metal halides, carbonyls and RuO₄), all four methods put the way from the gaseous precursor to the film too far uphill, by a mean 1.6 to 1.9 eV a molecule (47% to 57% of the mean size). Their spread doesn't show this error, and how it's shared among the steps is unknown.", "A random 162 steps were searched again on PET-MAD alone, about three times as hard and from another seed. In rev-vdW-DF2 its top was over 0.1 eV lower (about 14% of a typical barrier) in 24, and that much higher in 11. Only 10 of the lower ones were converged saddles that lead to the products, and those were at most 0.5 eV lower.", "As a test of the program alone, VASP made r²SCAN+rVV10 single points on the same structures for 1099 steps of smaller fragments without spin. Its barriers differed from our DFT code's by a mean 0.004 eV (0.6% of their mean size), and by at most 0.03."], "outcome": "The top is a saddle that was converged on DFT's forces, with a negative curvature along its mode. DFT relaxations from its two sides gave the structures before and after it. Those could stop at 0.05 eV/Å, so either may be a shelf and no true minimum.", "top_above_the_reactants_eV": {"rev-vdW-DF2": 0.39, "r²SCAN+rVV10": 0.17, "optB88-vdW": 0.47, "RPBE": 0.52, "range": "0.35 eV, 90% of their mean size (0.30 eV without RPBE)"}, "top_above_the_free_molecule_eV": {"rev-vdW-DF2": -2.57, "r²SCAN+rVV10": -3.07, "optB88-vdW": -2.55, "RPBE": -0.88, "range": "2.19 eV, 97% of their mean size (0.52 eV without RPBE)", "signs": "agree"}, "reaction_energy_eV": {"rev-vdW-DF2": -0.43, "r²SCAN+rVV10": -0.68, "optB88-vdW": -0.37, "RPBE": -0.33, "range": "0.35 eV, 77% of their mean size (0.31 eV without RPBE)", "signs": "agree"}, "rates": {"about": "By transition-state theory, at kT/h over the highest in free energy of the top and the two sides, with no tunnelling, diffusion or count of equivalent paths. Where two fragments meet, a constant is per site, and is to be multiplied by both coverages. The adsorbate's atoms vibrate harmonically on a rigid slab, with imaginary modes and those under 50 cm⁻¹ raised to that, which understates the entropy of what is loosely bound.", "°C": [200, 300, 400], "forward": {"rev-vdW-DF2_zero_point_change_to_the_top_eV": -0.03, "rev-vdW-DF2_prefactor_over_the_top_at_300_°C_per_s": "5.0e+12", "log10_rate_constant_per_s": {"rev-vdW-DF2": [8.9, 9.6, 10.1], "r²SCAN+rVV10": [11.2, 11.5, 11.7], "optB88-vdW": [8.1, 8.9, 9.5], "RPBE": [7.5, 8.4, 9.1], "range": [3.7, 3.1, 2.6], "range_without_RPBE": [3.1, 2.6, 2.2]}}, "backward": {"rev-vdW-DF2_zero_point_change_to_the_top_eV": -0.02, "rev-vdW-DF2_prefactor_over_the_top_at_300_°C_per_s": "6.2e+12", "log10_rate_constant_per_s": {"rev-vdW-DF2": [4.3, 5.8, 6.9], "r²SCAN+rVV10": [3.9, 5.5, 6.6], "optB88-vdW": [4.1, 5.7, 6.8], "RPBE": [3.9, 5.5, 6.6], "range": [0.4, 0.3, 0.3], "range_without_RPBE": [0.4, 0.3, 0.3]}}, "from_the_gas": {"about": "Of an ideal gas that is trapped at every collision, and then either leaves or takes this step, on 15 sites a nm².", "collisions_per_site_and_s_at_10_Pa": [5700.0, 5200.0, 4800.0], "log10_chance_per_collision": {"rev-vdW-DF2": [0.0, 0.0, 0.0], "r²SCAN+rVV10": [0.0, 0.0, 0.0], "optB88-vdW": [0.0, 0.0, 0.0], "RPBE": [0.0, 0.0, 0.0], "range": [0.0, 0.0, 0.0], "range_without_RPBE": [0.0, 0.0, 0.0]}}}, "in_rev-vdW-DF2": {"apart": {"MoO2Cl2*": "Mo to 1 Mo and 3 Si; O to 1 Si (×2)", "MoOCl2*": "Mo to 2 Mo and 4 Si; Cl to 1 Si; O to 1 Mo and 1 Si", "O*": "O to 1 Mo and 2 Si"}, "along_the_path": {"before": {"eV_against_the_top_on_the_structures_mesh": -0.19, "parting_Mo1–O5_Å": 2.12, "bonded": "Mo to 2 Mo and 5 Si; Cl to 1 Si; O to 1 Mo and 1 Si; O to 2 Si"}, "top": {"eV_against_the_top_on_the_structures_mesh": 0.0, "parting_Mo1–O5_Å": 2.59, "bonded": "Mo to 2 Mo and 5 Si; Cl to 1 Si; O to 1 Mo and 1 Si; O to 1 Mo and 2 Si"}, "after": {"eV_against_the_top_on_the_structures_mesh": -0.32, "parting_Mo1–O5_Å": 3.15, "bonded": "Mo to 2 Mo and 5 Si; Cl to 1 Si; O to 1 Mo and 1 Si; O to 1 Mo and 2 Si"}}, "at_the_top": {"bonds_to_the_slab_Å": {"Mo1–Si(s)": [2.49, 2.54, 2.67, 2.77, 2.99], "Mo1–Mo(s)": [3.11, 3.13], "Cl2–Si(s)": [2.22], "O4–Si(s)": [1.7], "O4–Mo(s)": [2.25], "O5–Si(s)": [1.75, 1.79], "O5–Mo(s)": [2.42]}, "own_bonds_Å": {"Mo1–Cl2": 2.6, "Mo1–Cl3": 2.4, "Mo1–O4": 2.07}, "bader_charge_e": -3.1, "bader_charges_e": {"Mo1": 0.94, "Cl2": -0.65, "Cl3": -0.53, "O4": -1.33, "O5": -1.53}, "work_function_eV": {"clean": 4.58, "with_it": 4.92}, "d_band_centre_of_the_bonded_atoms_when_clean_eV": -0.28, "moment_of_the_cell_μB": 0.29, "largest_move_of_a_slab_atom_Å": 0.36, "wavenumbers_cm-1": "193i 54 82 96 134 166 171 195 266 299 321 392 412 512 589", "structure_Å": "Mo1 0.00 0.00 0.77; Cl2 -2.08 0.56 2.23; Cl3 1.08 1.38 2.41; O4 1.52 -1.39 0.92; O5 -0.76 -2.46 0.52; Si(s) -0.08 -0.09 -1.76; Mo(s) 2.35 -0.86 -1.10; Mo(s) -0.85 2.30 -1.14; Si(s) 1.57 1.54 -0.40; Si(s) -1.79 -1.50 -0.51; Si(s) 0.95 -2.74 0.07; Si(s) -2.54 0.84 0.08; Mo(s) -0.88 -4.17 -1.20"}}, "run_times": ["a search for a fragment's poses with the learned potential PET-MAD (89 atoms): 1,492 s on 16 vCPUs (AMD EPYC).", "a search for a step's saddles with the learned potential PET-MAD (89 atoms): 1,860 s on 16 vCPUs (AMD EPYC).", "rev-vdW-DF2 search for a saddle and its ends in our DFT code, with the learned potential PET-MAD choosing the steps, 2 runs (89 atoms): 924 to 3,583 s each on 16 vCPUs (AMD EPYC).", "rev-vdW-DF2 relaxation of a slab in our DFT code (84 atoms): 23 s on 16 vCPUs (AMD EPYC).", "rev-vdW-DF2 single point on a slab in our DFT code, with a search for lower electronic states, 3 runs (84 to 89 atoms): 16 to 335 s each on 16 vCPUs (AMD EPYC).", "r²SCAN+rVV10 single point on a slab in our DFT code, with a search for lower electronic states, 2 runs (84 to 89 atoms): 92 to 410 s each on 16 vCPUs (AMD EPYC).", "optB88-vdW single point on a slab in our DFT code, with a search for lower electronic states, 2 runs (84 to 89 atoms): 29 to 322 s each on 16 vCPUs (AMD EPYC).", "RPBE single point on a slab in our DFT code, with a search for lower electronic states, 2 runs (84 to 89 atoms): 41 to 236 s each on 16 vCPUs (AMD EPYC).", "searches for saddles and their ends with a learned potential, and not DFT (89 atoms): 8 s on one shared H100.", "rev-vdW-DF2 force constants of an adsorbate by finite differences in our DFT code (89 atoms): 750 s on 16 vCPUs (AMD EPYC)."]}